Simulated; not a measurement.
{"formula": "Zr2Pt2GaSb", "space_group": "I-42d", "property": "point defect", "of": {"defect": "Ga vacancy"}, "method": {"name": "r²SCAN supercell at one k-point, searched from several starting structures in PBEsol, corrected for its size, and set against HSE06's band edges", "program": "VASP 6.6.1, with our DFT code for the band edges and the permittivity, and pydefect 0.10.1 for the correction"}, "notes": ["This method has missed carriers that trap themselves on low-spin Co in its oxides, so it may miss one on Pt here, and a level near a band edge may in truth be deeper.", "Each charge's spin was chosen at a k-point that splits degenerate levels, and in PBEsol unless another came close there, so a higher one may be the true one.", "The remaining notes are on the crystal's structure and ground state.", "In an intermetallic compound, boride, carbide or silicide of a transition metal, the gap in r²SCAN can be too wide as well as too narrow.", "With spin–orbit coupling a gap in r²SCAN is usually too narrow, so it needn't be nearer the real one than the gap without."], "caution": "Some of these results are doubtful; see the notes after them.", "structure": {"cell": {"a": 6.292, "c": 12.567}, "sites": [["Zr", "8c", 0, 0, 0.2446], ["Pt", "8d", 0.2443, 0.25, 0.125], ["Ga", "4a", 0, 0, 0], ["Sb", "4b", 0, 0, 0.5]], "relaxed_in": "r²SCAN", "starting_structure": "a calculated one from the Open Quantum Materials Database"}, "values": {"host_band_gap_eV": 1.4, "stable_charges": [0, -1, -2, -3], "further_charges_may_be_stable": true, "transition_levels": [{"charges": "0/-1", "above_valence_band_eV": null, "below_conduction_band_eV": null}, {"charges": "-1/-2", "above_valence_band_eV": null, "below_conduction_band_eV": null}, {"charges": "-2/-3", "above_valence_band_eV": 1.08, "below_conduction_band_eV": 0.32}], "formation_energy_with_fermi_level_at_valence_band_top_eV": {"0": 2.91, "-1": null, "-2": 4.64, "-3": 5.72}, "formation_energy_with_fermi_level_in_mid_gap_eV": 2.91, "growth_for_these_energies": {"favours_the_defect": "most", "chemical_potentials_from_elements_at_0_K_eV": {"Ga": -1.38}, "in_equilibrium_with": ["solid ZrPt from the Materials Project", "solid Zr₃Pt₄Sb₄ from OQMD", "solid ZrSb from the Materials Project"]}, "opposite_growth": {"chemical_potentials_from_elements_at_0_K_eV": {"Ga": -0.16}, "in_equilibrium_with": ["solid GaSb from the Materials Project", "solid ZrGa₂ from our own calculations", "solid Zr₂Pt₇Ga₁₆ (structure by analogy)"], "adds_to_formation_energy_eV": 1.22}, "unpaired_electrons": {"0": 3, "-1": 2, "-2": 1, "-3": 0}}, "ground_state": {"method": "r²SCAN", "program": "our DFT code", "energy_above_hull_meV_per_atom": 0, "magnetic_order": "none"}, "notes_on_the_results": {"notes": ["Charges from +3 to −3 were calculated, in a supercell of 60 atoms whose images lie 11.8 Å apart. There, at one mean-value k-point, away from Γ, VASP relaxed 17 defect structures with PBEsol, and then, with r²SCAN, the best at each charge that the defect held. A relaxation stops, often at its first step in the second functional, once it is predicted to gain under 4 meV more in the first or 8 meV in the second, and that gain is counted. One that runs out of steps may have up to 50 meV left. The size correction (after Kumagai and Oba) uses a static permittivity of 20.", "Aligned by the mean electrostatic potential, HSE06's valence-band top lies 0.19 eV below r²SCAN's, and its conduction-band bottom level with r²SCAN's, whose gap is 1.22 eV with the supercell's settings. These values leave out spin–orbit coupling, which narrows the ground state's gap by 0.13 eV. Unless it is said below, a deep level stays put while those edges move, so its depth changes by that edge's shift.", "It isn't clear whether one of its orbitals shifts with a band edge from r²SCAN to HSE06, which leaves its donor level (between 0.95 and 1.40 eV below the conduction-band bottom) and its level (−1/−2) unsettled.", "At a charge of 0, with three unpaired electrons, its 4 nearest Pt (at first 2.70 Å away) move about 0.05 Å outwards, and its 6 nearest Zr (at first 3.07 to 3.15 Å away) move by under 0.05 Å on average. At a charge of −1, with two unpaired electrons, its 4 nearest Pt (at first 2.70 Å away) move about 0.1 Å outwards, and its 6 nearest Zr (at first 3.07 to 3.15 Å away) move about 0.05 Å inwards. At a charge of −2, with one unpaired electron and 69% of the atoms' spin on five Zr and two Pt, its 4 nearest Pt (at first 2.70 Å away) move about 0.1 Å outwards, and its 6 nearest Zr (at first 3.07 to 3.15 Å away) move about 0.05 Å inwards. At a charge of −3, its 4 nearest Pt (at first 2.70 Å away) move about 0.1 Å outwards, and its 6 nearest Zr (at first 3.07 to 3.15 Å away) move about 0.1 Å inwards.", "At a charge of −1 the defect can capture a hole from the valence-band top, which frees 0.80 eV. Its luminescence isn't settled, since its level (0/−1) turns on whether one of its orbitals moves with a band edge, which is in doubt, so these numbers are only for information. The atoms then move, by 1.8 amu^½ Å in mass-weighted distance, and give 0.07 eV to phonons, so the emission peaks at 0.74 eV. Of that relaxation, 0.02 eV is the correction for the cell's size, mostly for the ions' polarisation beyond it. The motion and its forces are only those within the cell. They relax too little within the cell for the phonons' energy to be told from noise, but by a classical estimate the band is 0.14 eV wide at half its height at 300 K. As it came, that energy is 17 meV, for a Huang–Rhys factor of 3.8, which is only for information. The two states' parabolas cross 2.1 eV up, which is the classical barrier to capture without light. Any error in HSE06's gap passes into these energies.", "These further numbers aren't settled. A state at a charge of +1 isn't counted, since a carrier is too loosely held for this method to be trusted on its energy. If it is counted, then by r²SCAN's own states, at +3, +2, +1, 0, −1, −2 and −3, (+1/0) lies 0.07 eV above the valence-band top. A carrier in a wide orbital is counted from its band edge there, and moves with it from r²SCAN to HSE06. The energy of so spread a hole depends on the cell. At its one k-point, the perfect crystal's highest filled level lies 0.11 eV below the valence-band top.", "These numbers aren't settled, and are only for information. With the Fermi level at the valence-band top, the formation energy came out at 3.15 eV at a charge of +3, 2.92 eV at +2 and 3.71 eV at −1. Counted from the valence-band top, the runs put the level (0/−1) at 0.80 eV and the level (−1/−2) at 0.92 eV."], "on_the_method": {"known_error": "This sort of defect wasn't checked systematically, but donors' levels deeper than 0.1 eV were 0.4 eV from measured ones on average, and anion vacancies' 0.6 eV; formation energies were 0.5 eV off for Schottky and Frenkel pairs, nearly all in halides, and a like calculation of neutral oxygen vacancies was 0.8 eV off."}}, "run_times": {"this_property": ["Our DFT code, r²SCAN single point (12 atoms, 36 k-points): 10 s on 4 vCPUs (AMD EPYC).", "Our DFT code, HSE06 single point with band energies (12 atoms, 75 k-points, bands at 2 k-points): 2.3 min on 16 vCPUs (AMD EPYC).", "Our DFT code, r²SCAN single point with band energies (12 atoms, 75 k-points, bands at 4 k-points): 13 s on 4 vCPUs (AMD EPYC).", "Our DFT code, r²SCAN DFPT Γ-point phonons, permittivity and Born charges with their ground state (12 atoms, 5×5×5 k-mesh, further k-points of its own for the field's response): 69 s on 16 vCPUs (AMD EPYC).", "pydefect, finite-size charge corrections, 21 runs: 2 to 3 s each on 4 vCPUs (AMD EPYC), summing to 43 s.", "Its runs, timed or not, include those on the perfect crystal, and any on an element, but not those behind its hull of competing phases."]}}